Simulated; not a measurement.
{"formula": "Pt2HfAl", "space_group": "P6_3/mmc", "property": "relaxed structure and formation energy", "method": {"name": "r²SCAN", "program": "dft", "known_error": "On alloys and other crystals with few anions or none in our tests, it missed measured formation enthalpies by 0.05 eV per atom and volumes by 1.5% on average. Its competing phases and elements may have used any of our builds. Put on one zero, their energies agreed within 0.13 meV per atom in nine of ten, but about one magnetic run in fifty ended in another state."}, "notes": ["A learned potential took the relaxation's first steps, and DFT finished it. No distortion of lower symmetry was looked for, except any that an order of spins or orbitals brings, so the crystal may be unstable against one.", "The values with spin–orbit coupling rest on a further run, with no atom moved. All the others leave it out.", "The hull is built from a list of measured and predicted phases of these elements, in the same method. Most of those were relaxed by a learned potential and then loosely by DFT, which in a few left the potential's cell as it was.", "In our tests the cohesive energies of 22 transition metals missed by 0.4 eV per atom on average, and a compound carries its elements' errors in proportion.", "The states at the Fermi level are averaged over about 0.1 eV.", "The formation energy is relative to fcc Pt, hcp Hf and fcc Al."], "structure": {"cell": {"a": 4.256, "c": 8.634}, "sites": [["Hf", "2c", "1/3", "2/3", 0.25], ["Pt", "4f", "1/3", "2/3", 0.5875], ["Al", "2a", 0, 0, 0]], "relaxed_in": "r²SCAN", "before_relaxation": {"source": "a guess, made by putting other elements into a known structure and scaling its cell", "space_group": "P6_3/mmc", "cell": {"a": 4.193, "c": 9.039}, "sites": [["Hf", "2c", "1/3", "2/3", 0.25], ["Pt", "4f", "1/3", "2/3", 0.5775], ["Al", "2a", 0, 0, 0]]}}, "values": {"formation_energy_eV_per_atom": -1.233, "energy_above_hull_meV_per_atom": 0, "cohesive_energy_eV_per_atom": 6.56, "band_gap_eV": 0.0, "states_at_fermi_level_per_eV_per_atom": 0.42, "unenhanced_sommerfeld_coefficient_mJ_per_K2_per_mol_of_atoms": 0.99, "density_g_per_cm3": 14.61, "volume_Å3_per_atom": 16.93, "magnetic_order": "none", "formation_energy_with_spin_orbit_eV_per_atom": -1.226, "band_gap_with_spin_orbit_eV": 0.0, "states_at_fermi_level_with_spin_orbit_per_eV_per_atom": 0.39, "dimensions_of_bonding": 3, "is_polar": false, "nearest_neighbours_Å": {"Pt–Al": 2.57, "Pt–Hf": 2.83}, "neighbours": {"Hf": "8 Pt (6 at 2.83 and 2 at 2.91 Å) and 6 Al at 3.27 Å", "Pt": "3 Al at 2.57 Å, 4 Pt (1 at 2.81 and 3 at 2.88 Å) and 4 Hf (3 at 2.83 and 1 at 2.91 Å)", "Al": "6 Pt at 2.57 Å and 6 Hf at 3.27 Å"}, "lowest_mixture_of_other_formulas": [{"formula": "PtAl", "space_group": "P2_13", "share_of_atoms": 0.5, "formation_energy_eV_per_atom": -1.11, "structure_is_from": "the Materials Project"}, {"formula": "HfPt", "space_group": "Cmcm", "share_of_atoms": 0.5, "formation_energy_eV_per_atom": -1.221, "structure_is_from": "the Materials Project"}], "energy_above_that_mixture_meV_per_atom": -67}, "notes_on_the_results": {"notes": ["Another structure of this formula, one from the Materials Project in space group Fm-3m, lies 164 meV per atom above the crystal.", "The relaxed crystal is itself among the listed phases, one from our own calculations.", "No lower state came from starting with parallel or opposed spins."]}, "run_times": {"relaxation_and_ground_state": ["The learned potential PET-MAD, first guess at the structure, which DFT may not use (8 atoms): 17 s on 4 vCPUs (AMD EPYC).", "r²SCAN single point, 8 runs: from 6 s (8 atoms, 256 k-points, light settings) to 28 s (16 atoms, 128 k-points, spin-polarised, light settings) on 4 vCPUs (AMD EPYC), summing to 1.7 min.", "r²SCAN single point, 2 runs (16 atoms, 128 k-points, spin-polarised, light settings): 12 to 13 s each on 16 vCPUs (AMD EPYC).", "r²SCAN relaxation (8 atoms, 405 k-points, 5 steps): 17 s on 4 vCPUs (AMD EPYC).", "r²SCAN single point with band energies (8 atoms, 405 k-points, bands at 158 k-points): 22 s on 4 vCPUs (AMD EPYC).", "r²SCAN single point with density of states (8 atoms, 196 k-points, 1,568-point k-mesh for the density of states): 18 s on 4 vCPUs (AMD EPYC).", "r²SCAN+SOC single point with density of states (8 atoms, 196 k-points, 1,568-point k-mesh for the density of states): 16 s on 16 vCPUs (AMD EPYC).", "Together these used 23 vCPU-minutes."]}}